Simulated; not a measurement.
{"formula": "MnPdRhO6", "space_group": "P-31c", "property": "band gap", "method": {"name": "HSE06, without phonons or spin–orbit coupling", "program": "dft", "known_error": "In our tests on 44 magnetic insulators of 3d metals, HSE06 missed the measured gap, mostly an edge of absorption, by 0.7 eV on average, and was usually too wide."}, "notes": ["The least direct gap is taken within one spin.", "HSE06's band edges were sought on its k-mesh, at points where the ground state's bands lie at or near their edges, and where its own levels pointed to a narrower gap. So a place that symmetry doesn't fix is usually taken from those bands, and is only rough.", "Coordinates of k are in the reciprocal axes of the conventional cell.", "The remaining notes are on the crystal's structure and ground state.", "Without a U, r²SCAN can turn an insulating oxide or halide with moments into a metal.", "r²SCAN can give a metal moments that are too large, or that the real one lacks, and can choose the wrong order."], "caution": "Some of these results are doubtful; see the notes after them.", "values": {"band_gap_eV": 0.92, "gap_type": "indirect, but nearly direct", "valence_top_at": "near k = (0.17, 0.17, 0.25)", "conduction_bottom_at": "M", "least_direct_gap_eV": 0.95, "least_direct_gap_at": "M"}, "structure": {"cell": {"a": 4.958, "c": 8.323}, "sites": [["Mn", "2b", 0, 0, 0], ["Pd", "2c", "1/3", "2/3", 0.25], ["Rh", "2d", "2/3", "1/3", 0.25], ["O", "12i", 0.0032, 0.334, 0.6198]], "relaxed_in": "r²SCAN", "starting_structure": "a calculated one from the Alexandria database"}, "ground_state": {"method": "r²SCAN", "program": "dft", "energy_above_hull_meV_per_atom": 158, "band_gap_eV": 0.0, "magnetic_order": "ferrimagnetic"}, "notes_on_the_results": {"notes": ["Both edges belong to the majority spin.", "HSE06 can hold up moments and open a false gap in a compound of a 4d or 5d metal that is really a metal, as many ruthenates and molybdates are.", "The structure was relaxed as a metal's, since r²SCAN leaves it no gap.", "The remaining notes are on the crystal's structure and ground state.", "The Mn ions lie on a symmetry axis and, by a rough count from the net moment, may have their d level partly filled. Uniform strains that split it led to no clearly lower state, but no run started from a Jahn–Teller distortion that alternates from ion to ion. So r²SCAN could have missed a gap that needs such a distortion, or an order of the orbitals or charges.", "The ground state leaves out spin–orbit coupling, which is strong on Rh, and can change or remove the moments, and with them the order and any gap."]}, "run_times": {"this_property": ["HSE06 single point with band energies, 3 runs (18 atoms, 144 k-points, spin-polarised): from 92 s (bands at 6 k-points) to 3.6 min (bands at 11 k-points) on 16 vCPUs, summing to 8.4 min.", "PBEsol+U single point, 6 runs (18 atoms, 18 k-points, spin-polarised): 10 to 24 s each on 4 vCPUs (Intel Xeon), summing to 1.7 min.", "PBEsol+U search for the lowest filling of the orbitals (18 atoms, 18 k-points, spin-polarised, light settings): 26 s on 4 vCPUs (Intel Xeon).", "Together these used 2.4 vCPU-hours."]}}